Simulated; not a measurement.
{"formula": "CsRbWS4", "space_group": "P2_1/m", "property": "spin–orbit splittings at the band edges", "method": {"name": "r²SCAN with spin–orbit coupling", "program": "dft", "known_error": "In our tests on 11 semiconductors with no atom heavier than tellurium, r²SCAN's split-off energies were typically 5% under the measured ones (in Carrier and Wei, arXiv:cond-mat/0403409), while its gaps are usually too narrow, and its spin splittings have had only one test against measurement (Sakano et al., arXiv:1205.3005)."}, "notes": ["The bands, and so the gap, were made self-consistent with spin–orbit coupling, with no atom moved.", "The crystal has an inversion, which with time reversal keeps every level twofold, so no band's spins are split.", "Coordinates of k are in the reciprocal axes of the conventional cell.", "The remaining notes are on the crystal's structure and ground state.", "The gap in r²SCAN+rVV10 is typically 20 to 30% too narrow, by our tests."], "structure": {"cell": {"a": 6.677, "b": 7.062, "c": 10.007, "beta": 111.05}, "sites": [["Cs", "2e", 0.1163, 0.25, 0.3883], ["Rb", "2e", 0.2972, 0.25, 0.9892], ["W", "2e", 0.6596, 0.25, 0.7727], ["S", "2e", 0.8137, 0.25, 0.0086], ["S", "2e", 0.9044, 0.25, 0.674], ["S", "4f", 0.4567, -0.001, 0.7049]], "relaxed_in": "r²SCAN+rVV10", "starting_structure": "a calculated one from the Alexandria database"}, "values": {"r²SCAN_gap_without_the_coupling_eV": 2.42, "r²SCAN_gap_with_the_coupling_eV": 2.41, "valence_top_at": "zone-boundary point k = (0.5, 0, 0)", "conduction_bottom_at": "near k = (0.25, 0, −0.33)", "valence_spin_splitting_meV": 0, "valence_spin_splitting_coefficient_α_eV_Å": 0, "conduction_spin_splitting_meV": 0, "conduction_spin_splitting_coefficient_α_eV_Å": 0}, "ground_state": {"method": "r²SCAN+rVV10", "program": "dft", "energy_above_hull_meV_per_atom": 5, "magnetic_order": "none"}, "notes_on_the_results": {"notes": ["Without the coupling, neither edge is a threefold level that lies clear of the other bands, so no split-off energy is given."]}, "run_times": {"this_property": ["r²SCAN single point, 2 runs (14 atoms): 18 s (24 k-points) and 44 s (90 k-points) on 4 vCPUs (Intel Xeon).", "r²SCAN single point with band energies, 3 runs (14 atoms, 24 k-points): from 5 s (bands at 30 k-points) to 16 s (bands at 77 k-points) on 16 vCPUs, summing to 31 s.", "r²SCAN+SOC single point with band energies (14 atoms, 24 k-points, with a search for the band edges over many further k-points): 18 s on 16 vCPUs (Intel Xeon).", "Together these used 17 vCPU-minutes."]}}